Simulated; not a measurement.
{"formula": "TaReSi", "space_group": "Ima2", "property": "Bader charges", "method": {"name": "r²SCAN, with Bader's analysis of the density", "program": "our DFT code", "known_error": "In our tests on over 100 crystals, our DFT code's and VASP's mean charges of an element differed by 0.01 e in the median, and by about 0.3 e at most, in perchlorates, where our DFT code's match a calculation with all the electrons."}, "notes": ["Sites are numbered by element in the order of the structure's list, and are given only where an element's atoms differ by 0.05 e or more.", "A Bader charge is not an oxidation state: in a salt it's usually smaller, and in an alloy it also counts how the atoms share the space.", "Our own script averages the atoms' charges, and gives any maximum of the density on a bond between two like atoms of a non-metal or metalloid to those atoms.", "Electrons between the atoms, as in an electride, count as an atom's unless the density has a maximum there.", "The values leave out spin–orbit coupling."], "values": {"mean_charges_e": {"Ta": 1.33, "Re": -0.82, "Si": -0.51}, "charges_of_unlike_sites_e": {"Re1": -0.76, "Re2": -0.85, "Si1": 0.02, "Si2": -0.77}, "mean_basin_volumes_Å3": {"Ta": 13.2, "Re": 17.9, "Si": 13.5}}, "structure": {"cell": {"a": 6.974, "b": 11.51, "c": 6.672}, "sites": [["Ta", "4b", 0.25, 0.0031, 0], ["Ta", "4b", 0.25, 0.2143, 0.3782], ["Ta", "4b", 0.25, 0.6957, 0.8836], ["Re", "4a", 0, 0, 0.3375], ["Re", "8c", 0.0334, 0.6269, 0.2151], ["Si", "4b", 0.25, 0.0259, 0.6011], ["Si", "8c", 0.0044, 0.6676, 0.5864]], "relaxed_in": "r²SCAN", "starting_structure": "a calculated one from the Materials Project"}, "ground_state": {"method": "r²SCAN", "program": "our DFT code", "energy_above_hull_meV_per_atom": 0, "magnetic_order": "none"}, "notes_on_the_results": {"notes": ["The remaining notes are on the crystal's structure and ground state.", "Spin–orbit coupling takes the ground state's density of states at the Fermi level from 0.27 to 0.33 per eV per atom."]}, "run_times": {"this_property": ["Our DFT code, r²SCAN single point with Bader charges (18 atoms, 300 k-points): 38 s on 16 vCPUs (AMD EPYC)."]}}